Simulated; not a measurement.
{"formula": "TiRuOsGe", "space_group": "F-43m", "property": "orbital make-up of the electronic states", "method": {"name": "r²SCAN, with Löwdin's projections of the states", "program": "our DFT code", "known_error": "In our tests on 61 crystals, our DFT code and VASP agreed within 0.05 eV on a centre and 1 point on a share nine times in ten, but another choice of orbitals often changes a share by 10 to 60% of itself, and typically moves a centre by 0.1 eV, or by 0.3 for an early metal's d and 0.7 for a metal's p."}, "notes": ["Our DFT code projects the states on free atoms' orbitals, made orthogonal by Löwdin's method, and our own script averages over energy, so counts and shares are approximate.", "A shell's centre is the mean energy of the middle 80% of its filled states, over all its element's atoms, and its marks are the means around their 10% and 90% points. Its count includes its share of the bonds, so a formally empty shell has one too.", "Energies are from the valence-band top, and states are counted down to −12 eV, or −17 for Ti 3d, Ge 4s and Ge 4p. A shell may have gaps between its marks, so its centre is a mean and needn't be a level. Weight in a distant band can pull a mark far out, and the centre too.", "The shares of the highest filled and the lowest empty state are means over any states that are degenerate with them. Those within 0.3 eV can differ, since a flatter band nearby can outweigh that state.", "The rest of the states lies in shells that aren't named, such as most elements' outer s, or in no orbital, as between the atoms. Most metals' empty p shells aren't projected on, so their neighbours' counts and shares take in part of that weight.", "These states are calculated without spin–orbit coupling, which would split Os 5d, and could mix or swap the make-up of the band edges.", "The remaining notes are on the crystal's structure and ground state.", "In an intermetallic compound, boride, carbide or silicide of a transition metal, the gap in r²SCAN can be too wide as well as too narrow."], "values": {"filled_shells": {"Ti 3d": {"electrons_per_atom": 2.8, "centre_eV": -3.44, "lower_mark_eV": -6.3, "upper_mark_eV": -1.9}, "Ru 4d": {"electrons_per_atom": 7.5, "centre_eV": -3.41, "lower_mark_eV": -6.0, "upper_mark_eV": -1.7}, "Os 5d": {"electrons_per_atom": 7.2, "centre_eV": -3.55, "lower_mark_eV": -6.1, "upper_mark_eV": -1.7}, "Ge 4s": {"electrons_per_atom": 1.3, "centre_eV": -10.88, "lower_mark_eV": -11.8, "upper_mark_eV": -5.3}, "Ge 4p": {"electrons_per_atom": 2.8, "centre_eV": -5.5, "lower_mark_eV": -7.3, "upper_mark_eV": -2.5}}, "shares_within_0.3_eV_of_the_valence_band_top_percent": {"Ti 3d": 32, "Ru 4d": 31, "Os 5d": 25, "Ge 4p": 2, "the rest": 10}, "shares_within_0.3_eV_of_the_conduction_band_bottom_percent": {"Ti 3d": 91, "Ru 4d": 4, "Os 5d": 1, "Ge 4p": 1, "the rest": 4}, "shares_of_the_highest_filled_state_percent": {"Ti 3d": 39, "Ru 4d": 28, "Os 5d": 22, "the rest": 12}, "shares_of_the_lowest_empty_state_percent": {"Ti 3d": 96, "the rest": 4}}, "structure": {"cell": {"a": 6.063}, "sites": [["Ti", "4a", 0, 0, 0], ["Ru", "4c", 0.25, 0.25, 0.25], ["Os", "4d", 0.75, 0.75, 0.75], ["Ge", "4b", 0.5, 0.5, 0.5]], "relaxed_in": "r²SCAN", "starting_structure": "a calculated one from the Alexandria database"}, "ground_state": {"method": "r²SCAN", "program": "our DFT code", "energy_above_hull_meV_per_atom": 0, "magnetic_order": "none"}, "run_times": {"this_property": ["Our DFT code, r²SCAN single point with density of states (4 atoms, 10×10×10 k-mesh, 16×16×16 k-mesh for the density of states): 28 s on 4 vCPUs (Intel Xeon)."]}}